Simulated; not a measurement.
{"material": "NbAu₂ on InGaP₂(001)", "family": "metallic compounds on III–V and II–VI semiconductors", "design": {"semiconductor": "InGaP2", "face": "(001)", "contact": "NbAu2"}, "name": "NbAu₂ on InGaP₂(001)", "semiconductor": "InGaP2", "semiconductor_face": "(001)", "contact": "NbAu2", "contact_structure": "relaxed from COD 1510446", "contact_space_group": "P6/mmm", "spin": "none, so any magnetic order is left out", "terminating_element": null, "segregated_element": null, "method": "Periodic cells of alternating semiconductor and contact, each with two interfaces and its own orientation of the contact, which takes the strain. The learned potential PET-MAD chose each cell's endings and arrangement. Our DFT code then relaxed all but the semiconductor's middle in r²SCAN (PAW, 480 eV). A barrier joins r²SCAN's Fermi level to the bulk's HSE06 band edges through the electrostatic potential in that middle, with spin–orbit coupling in the valence edge. It and the interface energy are means of the cell's two interfaces. The interface energy is against the bulk semiconductor and the strained contact, whose strain energy is the learned potential's, at the chemical potentials given, and against the pure element for any added atoms. A relaxation has settled once its forces are under 0.12 eV/Å and the next step promises under 0.03 eV, or once they are under 0.35 eV/Å and two steps have gained under 0.03 eV.", "check_against_measurements": {"summary": "This method failed its comparison with measurements on such contacts. Against 47 published barriers of cleanly laid contacts on III–V crystals, nearly all pure metals and two on an antimony-covered face, it was 0.30 eV off (root mean square), and 0.19 eV too low on average. The difference between two contacts on one crystal was 0.22 eV off, which is worse than the 0.17 eV of predicting none, though the difference between two semiconductors under one metal did beat that. These compounds, the ordered alloys and interface energies are unchecked. So these values are this method's, and aren't known to be a real contact's.", "properties": {}}, "notes": ["every interface is clean and at 0 K; the search lets the outer 3 to 4 Å of each crystal mix, which for a reactive metal can take up most or all of the contact, as that may be only 11 Å thick", "the search is short and can miss the lowest arrangement, and the barriers have no image lowering or band bending", "the k-mesh is shifted to leave out the zone's centre, so states at a band's very edge aren't sampled; a negative barrier means that the Fermi level lies in the band, and its size is rough", "VASP supplied the band edges' small steps from the k-mesh to the true extrema, and the spin–orbit shift", "InGaP₂ is an ordered crystal, which stands for the alloy with equal parts"], "caution": "Some of these results are doubtful; see the notes after them.", "electron_barrier_eV": 0.76, "hole_barrier_eV": 0.98, "hse06_band_gap_eV": 1.73, "interface_energy_J_per_m2": 0.85, "values_are": "means over the cells", "cells_without_a_result": 0, "barrier_standard_error_eV": 0.09, "barrier_standard_error_is": "from the difference between a cell's two interfaces", "chemical_potentials_against_the_elements_eV": {"In": -0.56, "Ga": -0.56, "P": -0.28, "Nb": -0.25, "Au": -0.13}, "cells": [{"contact_face": "(10-10)", "contact_strains_percent": [3.2, 1.2], "area_angstrom2": 80.1, "formula": "Au42Ga25In20Nb27P49", "electron_barrier_eV": 0.62, "hole_barrier_eV": 1.11, "interface_energy_J_per_m2": 0.85, "k_mesh": [6, 2, 1], "largest_force_eV_per_angstrom": 0.119, "relaxation_settled": true, "thickest_mixed_layer_angstrom": 1.5, "contact_atoms": 69, "contact_atoms_over_3.6_angstrom_from_the_semiconductors": 42, "structure_from_the_learned_potential": {"lattice_angstrom": [[4.002, 4.002, 0.0], [-12.006, 8.004, 0.0], [-4.52, 0.392, 41.59]], "species": ["Au", "Au", "Au", "Au", "Au", "Au", "Au", "Au", "Au", "Au", "Au", "Au", "Nb", "Nb", "Nb", "Nb", "Nb", "Nb", "P", "Au", "P", "Nb", "P", "P", "P", "Ga", "Ga", "Ga", "Ga", "Ga", "P", "P", "P", "P", "P", "In", "In", "In", "In", "In", "P", "P", "P", "P", "P", "Ga", "Ga", "Ga", "Ga", "Ga", "P", "P", "P", "P", "P", "In", "In", "In", "In", "In", "P", "P", "P", "P", "P", "Ga", "Ga", "Ga", "Ga", "Ga", "P", "P", "P", "P", "P", "In", "In", "In", "In", "In", "P", "P", "P", "P", "P", "Ga", "Ga", "Ga", "Ga", "Ga", "P", "P", "P", "P", "P", "In", "In", "In", "In", "In", "P", "P", "P", "P", "P", "Ga", "Ga", "Ga", "Ga", "Ga", "Nb", "Nb", "P", "P", "P", "Au", "Au", "Au", "Au", "Au", "P", "Nb", "Nb", "Nb", "Nb", "Nb", "Nb", "Au", "Au", "Au", "Au", "Au", "Au", "Au", "Au", "Au", "Au", "Au", "Au", "Nb", "Nb", "Nb", "Nb", "Nb", "Nb", "Au", "Au", "Au", "Au", "Au", "Au", "Au", "Au", "Au", "Au", "Au", "Au", "Nb", "Nb", "Nb", "Nb", "Nb", "Nb"], "cartesian_positions_angstrom": [[2.576, 3.657, -17.186], [0.596, 1.627, -17.149], [-5.978, 8.024, -17.056], [-8.048, 6.083, -17.048], [-0.802, 6.84, -16.963], [-2.985, 5.004, -16.933], [-7.729, 9.876, -16.064], [-9.755, 7.879, -15.894], [-1.089, 3.296, -15.782], [0.979, 5.163, -15.563], [-6.514, 4.468, -15.383], [-4.657, 6.62, -15.091], [1.877, 2.42, -14.651], [-0.189, 0.46, -14.631], [-7.351, 7.341, -14.583], [-5.378, 9.43, -14.55], [-1.751, 5.768, -14.477], [-3.86, 3.839, -14.469], [-7.786, 9.653, -13.363], [-1.752, 2.586, -13.215], [-3.688, 5.962, -12.918], [-9.911, 7.949, -12.879], [-0.126, 6.047, -12.612], [0.57, 1.992, -12.631], [-7.982, 5.986, -12.611], [2.516, 3.988, -12.398], [-3.954, 7.905, -11.479], [-4.135, 4.083, -11.395], [-0.235, 3.997, -11.292], [-7.864, 7.921, -11.167], [-10.021, 7.959, -10.238], [1.858, 4.011, -10.148], [-2.057, 8.037, -10.08], [-5.86, 8.0, -10.085], [-2.183, 4.048, -10.041], [-9.998, 9.942, -8.676], [-5.972, 10.061, -8.586], [-1.996, 1.998, -8.568], [-2.0, 6.047, -8.514], [-6.02, 6.017, -8.512], [-8.017, 6.008, -6.998], [0.013, 5.999, -7.014], [-4.007, 6.006, -7.0], [-8.013, 10.005, -7.069], [0.028, 1.997, -7.059], [-8.004, 8.004, -5.714], [-4.002, 4.002, -5.714], [-4.002, 8.004, -5.714], [0.0, 0.0, -5.714], [0.0, 4.002, -5.714], [-10.005, 8.004, -4.406], [-2.001, 8.004, -4.406], [-6.003, 8.004, -4.406], [2.001, 4.002, -4.406], [-2.001, 4.002, -4.406], [-6.003, 10.005, -2.857], [-2.001, 6.003, -2.857], [-6.003, 6.003, -2.857], [2.001, 2.001, -2.857], [-2.001, 2.001, -2.857], [-8.004, 6.003, -1.308], [0.0, 6.003, -1.308], [-4.002, 6.003, -1.308], [-8.004, 10.005, -1.308], [0.0, 2.001, -1.308], [-8.004, 8.004, 0.0], [-4.002, 4.002, 0.0], [-4.002, 8.004, 0.0], [0.0, 0.0, 0.0], [0.0, 4.002, 0.0], [-10.005, 8.004, 1.308], [-2.001, 8.004, 1.308], [-6.003, 8.004, 1.308], [2.001, 4.002, 1.308], [-2.001, 4.002, 1.308], [-6.003, 10.005, 2.857], [-2.001, 6.003, 2.857], [-6.003, 6.003, 2.857], [2.001, 2.001, 2.857], [-2.001, 2.001, 2.857], [-8.004, 6.003, 4.406], [0.0, 6.003, 4.406], [-4.002, 6.003, 4.406], [-8.004, 10.005, 4.406], [0.0, 2.001, 4.406], [-8.004, 8.004, 5.714], [-4.002, 4.002, 5.714], [-4.002, 8.004, 5.714], [0.0, 0.0, 5.714], [0.0, 4.002, 5.714], [-9.998, 7.999, 7.0], [-2.004, 8.023, 7.066], [-5.987, 7.896, 7.022], [1.983, 4.056, 6.993], [-2.0, 3.998, 7.064], [-5.831, 9.935, 8.443], [1.847, 2.048, 8.466], [-2.037, 1.988, 8.626], [-2.0, 6.019, 8.605], [-5.978, 5.974, 8.716], [-7.991, 10.075, 9.709], [-0.013, 6.089, 10.195], [-0.028, 2.02, 10.203], [-3.944, 5.976, 10.269], [-8.047, 5.922, 10.287], [-8.277, 8.252, 11.035], [-11.342, 7.796, 11.094], [-0.265, 4.183, 11.567], [-3.702, 4.026, 11.67], [-3.797, 7.872, 11.702], [-9.55, 7.018, 12.933], [0.02, 1.649, 12.892], [1.79, 4.258, 13.028], [-7.009, 8.766, 13.103], [-1.708, 7.763, 13.035], [-1.946, 3.904, 13.489], [-5.129, 7.198, 13.806], [-8.326, 10.835, 13.878], [-7.405, 5.47, 13.913], [-0.004, 5.952, 13.923], [-10.272, 8.838, 14.416], [-4.586, 4.678, 15.167], [0.769, 3.189, 15.204], [-2.623, 6.638, 15.193], [-8.025, 7.963, 15.297], [-1.342, 1.287, 15.279], [-5.962, 9.897, 15.406], [-1.934, 3.999, 16.268], [-5.271, 7.253, 16.552], [-8.598, 10.587, 16.618], [-7.289, 5.278, 16.596], [0.083, 5.976, 16.59], [-10.666, 8.6, 16.75], [-1.615, 7.618, 17.854], [-8.964, 6.899, 17.974], [-0.392, 2.363, 17.825], [-3.562, 5.563, 17.821], [-6.956, 8.879, 17.949], [1.709, 4.245, 17.868], [-2.962, 2.958, 19.153], [-6.29, 6.258, 19.23], [-9.61, 9.602, 19.258], [-0.965, 4.952, 19.142], [-4.283, 8.266, 19.229], [-7.624, 11.591, 19.256], [-1.634, 7.643, 20.546], [-8.929, 6.91, 20.648], [-0.261, 2.263, 20.496], [-3.635, 5.642, 20.511], [-6.937, 8.918, 20.624], [1.734, 4.269, 20.52], [0.044, 5.948, 21.768], [-7.265, 5.248, 21.96], [-10.634, 8.606, 21.867], [-1.957, 3.947, 21.743], [-5.267, 7.251, 21.926], [-8.629, 10.601, 21.869], [-1.303, 1.256, 23.083], [-4.614, 4.628, 23.221], [-7.943, 7.907, 23.242], [0.724, 3.294, 23.079], [-2.62, 6.634, 23.188], [-5.973, 9.882, 23.246]]}, "structure_relaxed_in_r2scan": {"lattice_angstrom": [[4.002, 4.002, 0.0], [-12.006, 8.004, 0.0], [-4.534, 0.378, 41.676]], "species": ["Au", "Au", "Au", "Au", "Au", "Au", "Au", "Au", "Au", "Au", "Au", "Au", "Nb", "Nb", "Nb", "Nb", "Nb", "Nb", "P", "Au", "P", "Nb", "P", "P", "P", "Ga", "Ga", "Ga", "Ga", "Ga", "P", "P", "P", "P", "P", "In", "In", "In", "In", "In", "P", "P", "P", "P", "P", "Ga", "Ga", "Ga", "Ga", "Ga", "P", "P", "P", "P", "P", "In", "In", "In", "In", "In", "P", "P", "P", "P", "P", "Ga", "Ga", "Ga", "Ga", "Ga", "P", "P", "P", "P", "P", "In", "In", "In", "In", "In", "P", "P", "P", "P", "P", "Ga", "Ga", "Ga", "Ga", "Ga", "P", "P", "P", "P", "P", "In", "In", "In", "In", "In", "P", "P", "P", "P", "P", "Ga", "Ga", "Ga", "Ga", "Ga", "Nb", "Nb", "P", "P", "P", "Au", "Au", "Au", "Au", "Au", "P", "Nb", "Nb", "Nb", "Nb", "Nb", "Nb", "Au", "Au", "Au", "Au", "Au", "Au", "Au", "Au", "Au", "Au", "Au", "Au", "Nb", "Nb", "Nb", "Nb", "Nb", "Nb", "Au", "Au", "Au", "Au", "Au", "Au", "Au", "Au", "Au", "Au", "Au", "Au", "Nb", "Nb", "Nb", "Nb", "Nb", "Nb"], "cartesian_positions_angstrom": [[2.639, 3.62, -17.208], [0.636, 1.619, -17.212], [-5.98, 8.026, -17.105], [-8.055, 6.09, -17.104], [-0.834, 6.881, -17.082], [-2.896, 4.918, -17.031], [-7.704, 9.85, -15.981], [-9.745, 7.876, -15.887], [-1.056, 3.248, -15.792], [0.95, 5.193, -15.75], [-6.506, 4.481, -15.469], [-4.552, 6.537, -15.256], [1.842, 2.461, -14.632], [-0.178, 0.533, -14.67], [-7.299, 7.267, -14.596], [-5.304, 9.361, -14.538], [-1.737, 5.795, -14.563], [-3.828, 3.783, -14.527], [-7.786, 9.53, -13.361], [-1.857, 2.303, -13.319], [-3.656, 5.986, -12.987], [-9.836, 7.925, -12.905], [-0.192, 6.078, -12.592], [0.571, 2.0, -12.586], [-7.977, 6.072, -12.554], [2.853, 3.886, -12.303], [-4.006, 7.941, -11.529], [-4.141, 4.073, -11.403], [-0.144, 3.987, -11.314], [-7.938, 8.014, -11.072], [-10.114, 7.951, -10.189], [1.933, 4.001, -10.143], [-2.086, 8.051, -10.098], [-5.883, 8.011, -10.07], [-2.139, 4.041, -10.096], [-9.999, 9.942, -8.65], [-5.979, 10.056, -8.562], [-1.977, 2.011, -8.586], [-1.991, 6.04, -8.555], [-6.026, 6.015, -8.52], [-8.012, 6.009, -6.985], [0.017, 5.998, -7.026], [-3.998, 6.005, -7.01], [-8.014, 9.997, -7.037], [0.025, 2.005, -7.038], [-8.004, 8.004, -5.714], [-4.002, 4.002, -5.714], [-4.002, 8.004, -5.714], [0.0, 0.0, -5.714], [0.0, 4.002, -5.714], [-10.005, 8.004, -4.406], [-2.001, 8.004, -4.406], [-6.003, 8.004, -4.406], [2.001, 4.002, -4.406], [-2.001, 4.002, -4.406], [-6.003, 10.005, -2.857], [-2.001, 6.003, -2.857], [-6.003, 6.003, -2.857], [2.001, 2.001, -2.857], [-2.001, 2.001, -2.857], [-8.004, 6.003, -1.308], [0.0, 6.003, -1.308], [-4.002, 6.003, -1.308], [-8.004, 10.005, -1.308], [0.0, 2.001, -1.308], [-8.004, 8.004, 0.0], [-4.002, 4.002, 0.0], [-4.002, 8.004, 0.0], [0.0, 0.0, 0.0], [0.0, 4.002, 0.0], [-10.005, 8.004, 1.308], [-2.001, 8.004, 1.308], [-6.003, 8.004, 1.308], [2.001, 4.002, 1.308], [-2.001, 4.002, 1.308], [-6.003, 10.005, 2.857], [-2.001, 6.003, 2.857], [-6.003, 6.003, 2.857], [2.001, 2.001, 2.857], [-2.001, 2.001, 2.857], [-8.004, 6.003, 4.406], [0.0, 6.003, 4.406], [-4.002, 6.003, 4.406], [-8.004, 10.005, 4.406], [0.0, 2.001, 4.406], [-8.004, 8.004, 5.714], [-4.002, 4.002, 5.714], [-4.002, 8.004, 5.714], [0.0, 0.0, 5.714], [0.0, 4.002, 5.714], [-9.996, 8.008, 6.992], [-2.01, 8.025, 7.069], [-5.989, 7.894, 7.023], [1.98, 4.072, 6.971], [-1.997, 4.002, 7.06], [-5.822, 9.939, 8.439], [1.854, 2.072, 8.45], [-2.039, 1.984, 8.635], [-1.993, 6.022, 8.624], [-5.987, 5.97, 8.744], [-7.987, 10.134, 9.697], [-0.001, 6.118, 10.226], [-0.011, 2.002, 10.151], [-3.941, 5.967, 10.281], [-8.071, 5.947, 10.296], [-8.296, 8.325, 11.01], [-11.321, 7.802, 11.153], [-0.246, 4.17, 11.526], [-3.69, 4.063, 11.74], [-3.875, 7.873, 11.713], [-9.377, 7.053, 12.922], [0.049, 1.765, 12.842], [1.818, 4.155, 12.994], [-7.043, 8.825, 13.116], [-1.73, 7.674, 13.003], [-1.923, 3.931, 13.564], [-5.202, 7.213, 13.823], [-8.184, 10.943, 13.8], [-7.356, 5.375, 13.918], [0.093, 5.91, 13.896], [-10.348, 8.809, 14.37], [-4.567, 4.63, 15.113], [0.735, 3.23, 15.221], [-2.576, 6.63, 15.146], [-7.987, 7.852, 15.32], [-1.261, 1.307, 15.23], [-5.943, 9.856, 15.394], [-1.93, 3.959, 16.379], [-5.278, 7.222, 16.562], [-8.588, 10.582, 16.561], [-7.291, 5.237, 16.624], [0.078, 5.947, 16.564], [-10.608, 8.572, 16.708], [-1.593, 7.588, 17.864], [-8.964, 6.869, 18.006], [-0.346, 2.278, 17.865], [-3.573, 5.558, 17.844], [-6.965, 8.871, 17.956], [1.705, 4.222, 17.875], [-2.944, 2.914, 19.165], [-6.272, 6.229, 19.251], [-9.619, 9.578, 19.264], [-0.95, 4.908, 19.162], [-4.278, 8.225, 19.248], [-7.618, 11.584, 19.264], [-1.616, 7.599, 20.553], [-8.946, 6.88, 20.673], [-0.265, 2.241, 20.536], [-3.613, 5.596, 20.536], [-6.951, 8.887, 20.635], [1.742, 4.237, 20.547], [0.059, 5.913, 21.798], [-7.256, 5.216, 21.948], [-10.636, 8.582, 21.897], [-1.947, 3.916, 21.801], [-5.261, 7.223, 21.913], [-8.628, 10.575, 21.896], [-1.276, 1.233, 23.163], [-4.596, 4.608, 23.238], [-7.939, 7.884, 23.282], [0.739, 3.245, 23.164], [-2.594, 6.61, 23.225], [-5.964, 9.858, 23.282]]}}, {"contact_face": "(11-20)", "contact_strains_percent": [-0.9, -2.7], "area_angstrom2": 64.1, "formula": "Au36Ga19In16Nb19P40", "electron_barrier_eV": 0.86, "hole_barrier_eV": 0.87, "interface_energy_J_per_m2": 0.86, "rough_electron_barriers_at_the_semiconductors_upper_and_lower_faces_from_the_field_in_its_middle_eV": [0.7, 1.02], "k_mesh": [4, 4, 1], "largest_force_eV_per_angstrom": 0.098, "relaxation_settled": true, "thickest_mixed_layer_angstrom": 3.1, "contact_atoms": 55, "contact_atoms_over_3.6_angstrom_from_the_semiconductors": 28, "structure_from_the_learned_potential": {"lattice_angstrom": [[8.004, 0.0, 0.0], [0.0, 8.004, 0.0], [-1.167, -3.66, 41.517]], "species": ["Nb", "Nb", "Nb", "Au", "Au", "Au", "Au", "Au", "Au", "Au", "Au", "Au", "Au", "Nb", "P", "Au", "Nb", "Au", "P", "P", "P", "Nb", "Ga", "Ga", "Ga", "P", "P", "P", "P", "In", "In", "In", "In", "P", "P", "P", "P", "Ga", "Ga", "Ga", "Ga", "P", "P", "P", "P", "In", "In", "In", "In", "P", "P", "P", "P", "Ga", "Ga", "Ga", "Ga", "P", "P", "P", "P", "In", "In", "In", "In", "P", "P", "P", "P", "Ga", "Ga", "Ga", "Ga", "P", "P", "P", "P", "In", "In", "In", "In", "P", "P", "P", "P", "Ga", "Ga", "Ga", "Ga", "Nb", "P", "P", "Au", "Au", "Au", "P", "Nb", "Nb", "Nb", "Au", "Au", "Au", "Au", "P", "Au", "Au", "Au", "Au", "Au", "Nb", "Nb", "Nb", "Nb", "Nb", "Nb", "Au", "Au", "Au", "Au", "Au", "Au", "Nb", "Nb", "Nb", "Au", "Au", "Au", "Au", "Au", "Au"], "cartesian_positions_angstrom": [[5.594, 6.487, -17.042], [5.612, 1.14, -16.997], [5.541, 3.837, -16.954], [0.226, 5.051, -16.894], [0.212, 7.719, -16.885], [2.947, 5.207, -16.891], [2.951, 2.538, -16.755], [0.171, 2.379, -16.755], [2.983, 7.871, -16.685], [6.619, 5.378, -14.665], [5.02, 7.812, -14.6], [6.142, 2.555, -14.57], [4.022, 4.406, -14.458], [1.559, 5.952, -14.388], [2.244, 0.325, -14.36], [1.459, 3.036, -14.28], [7.781, 0.277, -14.217], [3.766, 1.813, -12.954], [7.692, 6.368, -12.736], [7.744, 2.219, -12.676], [3.114, 5.679, -12.476], [0.61, 4.35, -11.874], [3.792, 7.83, -11.463], [4.221, 3.745, -11.428], [7.819, 0.259, -11.231], [6.344, 4.092, -10.339], [2.23, 3.906, -10.033], [1.852, 8.006, -10.061], [5.786, 0.024, -10.085], [5.998, 2.142, -8.665], [6.013, 5.958, -8.625], [1.996, 5.958, -8.549], [1.982, 1.972, -8.463], [7.988, 5.996, -7.021], [-0.061, 2.0, -7.012], [4.022, 6.003, -7.03], [4.041, 2.015, -7.018], [0.0, 0.0, -5.714], [0.0, 4.002, -5.714], [4.002, 8.004, -5.714], [4.002, 4.002, -5.714], [6.003, 0.0, -4.406], [6.003, 4.002, -4.406], [2.001, 8.004, -4.406], [2.001, 4.002, -4.406], [6.003, 6.003, -2.857], [6.003, 2.001, -2.857], [2.001, 6.003, -2.857], [2.001, 2.001, -2.857], [8.004, 6.003, -1.308], [0.0, 2.001, -1.308], [4.002, 6.003, -1.308], [4.002, 2.001, -1.308], [0.0, 0.0, 0.0], [0.0, 4.002, 0.0], [4.002, 8.004, 0.0], [4.002, 4.002, 0.0], [6.003, 0.0, 1.308], [6.003, 4.002, 1.308], [2.001, 8.004, 1.308], [2.001, 4.002, 1.308], [6.003, 6.003, 2.857], [6.003, 2.001, 2.857], [2.001, 6.003, 2.857], [2.001, 2.001, 2.857], [8.004, 6.003, 4.406], [0.0, 2.001, 4.406], [4.002, 6.003, 4.406], [4.002, 2.001, 4.406], [0.0, 0.0, 5.714], [0.0, 4.002, 5.714], [4.002, 8.004, 5.714], [4.002, 4.002, 5.714], [5.998, -0.025, 7.037], [5.997, 3.999, 7.027], [2.005, 8.003, 7.018], [2.01, 4.015, 7.031], [5.869, 1.992, 8.549], [2.063, 2.001, 8.548], [2.066, 6.023, 8.575], [6.039, 5.98, 8.598], [7.967, 2.03, 9.989], [4.04, 5.934, 10.14], [0.08, 6.011, 10.142], [3.947, 1.923, 10.241], [7.742, 0.168, 11.306], [7.76, 3.813, 11.439], [3.891, 3.978, 11.517], [4.152, 7.87, 11.513], [0.157, 6.028, 12.83], [1.887, 4.06, 12.895], [2.267, 7.342, 12.95], [5.89, 4.077, 13.065], [6.043, 0.029, 13.127], [0.776, 0.971, 13.969], [4.927, 2.101, 14.13], [3.758, 0.014, 14.814], [1.926, 5.745, 14.891], [2.816, 3.033, 14.931], [7.798, 3.887, 15.153], [4.661, 5.346, 15.277], [7.205, 6.681, 15.34], [6.498, 1.448, 15.94], [1.953, 1.131, 16.179], [2.857, 6.917, 17.418], [2.972, 4.154, 17.439], [5.814, 3.874, 17.489], [4.07, 1.517, 17.558], [5.601, 6.994, 17.584], [0.303, 5.382, 17.644], [0.496, 2.741, 17.59], [0.249, 0.017, 17.652], [4.393, 5.487, 19.854], [4.394, 0.11, 19.992], [4.402, 2.858, 19.961], [1.777, 4.1, 19.916], [1.741, 6.778, 19.921], [1.793, 1.43, 19.736], [7.074, 4.102, 19.909], [7.032, 6.781, 19.937], [6.993, 1.447, 19.732], [0.381, 5.474, 22.312], [0.389, 0.133, 22.296], [0.408, 2.788, 22.281], [5.729, 4.158, 22.243], [5.748, 6.828, 22.311], [5.768, 1.485, 22.194], [3.003, 4.146, 22.331], [3.034, 6.813, 22.306], [3.034, 1.476, 22.191]]}, "structure_relaxed_in_r2scan": {"lattice_angstrom": [[8.004, 0.0, 0.0], [0.0, 8.004, 0.0], [-1.167, -3.784, 41.508]], "species": ["Nb", "Nb", "Nb", "Au", "Au", "Au", "Au", "Au", "Au", "Au", "Au", "Au", "Au", "Nb", "P", "Au", "Nb", "Au", "P", "P", "P", "Nb", "Ga", "Ga", "Ga", "P", "P", "P", "P", "In", "In", "In", "In", "P", "P", "P", "P", "Ga", "Ga", "Ga", "Ga", "P", "P", "P", "P", "In", "In", "In", "In", "P", "P", "P", "P", "Ga", "Ga", "Ga", "Ga", "P", "P", "P", "P", "In", "In", "In", "In", "P", "P", "P", "P", "Ga", "Ga", "Ga", "Ga", "P", "P", "P", "P", "In", "In", "In", "In", "P", "P", "P", "P", "Ga", "Ga", "Ga", "Ga", "Nb", "P", "P", "Au", "Au", "Au", "P", "Nb", "Nb", "Nb", "Au", "Au", "Au", "Au", "P", "Au", "Au", "Au", "Au", "Au", "Nb", "Nb", "Nb", "Nb", "Nb", "Nb", "Au", "Au", "Au", "Au", "Au", "Au", "Nb", "Nb", "Nb", "Au", "Au", "Au", "Au", "Au", "Au"], "cartesian_positions_angstrom": [[5.573, 6.51, -17.047], [5.631, 1.167, -16.994], [5.512, 3.896, -16.938], [0.19, 5.084, -16.922], [0.196, 7.749, -16.892], [2.907, 5.258, -16.953], [2.923, 2.588, -16.752], [0.146, 2.425, -16.72], [2.954, 7.926, -16.714], [6.573, 5.397, -14.689], [5.005, 7.84, -14.622], [6.092, 2.588, -14.552], [3.996, 4.443, -14.532], [1.55, 5.946, -14.501], [2.347, 0.251, -14.31], [1.56, 3.023, -14.299], [7.853, 0.323, -14.229], [3.813, 1.768, -12.906], [7.702, 6.332, -12.818], [7.778, 2.286, -12.755], [3.051, 5.618, -12.509], [0.68, 4.363, -11.885], [3.748, 7.74, -11.457], [4.26, 3.718, -11.404], [7.799, 0.253, -11.306], [6.398, 4.095, -10.329], [2.289, 3.909, -9.999], [1.815, 8.018, -10.075], [5.778, 0.03, -10.127], [5.99, 2.143, -8.677], [6.018, 5.969, -8.639], [1.987, 5.968, -8.552], [1.964, 1.977, -8.466], [7.983, 5.999, -7.02], [-0.072, 1.995, -7.011], [4.024, 6.005, -7.038], [4.034, 2.008, -7.022], [0.0, 0.0, -5.714], [0.0, 4.002, -5.714], [4.002, 8.004, -5.714], [4.002, 4.002, -5.714], [6.003, 0.0, -4.406], [6.003, 4.002, -4.406], [2.001, 8.004, -4.406], [2.001, 4.002, -4.406], [6.003, 6.003, -2.857], [6.003, 2.001, -2.857], [2.001, 6.003, -2.857], [2.001, 2.001, -2.857], [8.004, 6.003, -1.308], [0.0, 2.001, -1.308], [4.002, 6.003, -1.308], [4.002, 2.001, -1.308], [0.0, 0.0, 0.0], [0.0, 4.002, 0.0], [4.002, 8.004, 0.0], [4.002, 4.002, 0.0], [6.003, 0.0, 1.308], [6.003, 4.002, 1.308], [2.001, 8.004, 1.308], [2.001, 4.002, 1.308], [6.003, 6.003, 2.857], [6.003, 2.001, 2.857], [2.001, 6.003, 2.857], [2.001, 2.001, 2.857], [8.004, 6.003, 4.406], [0.0, 2.001, 4.406], [4.002, 6.003, 4.406], [4.002, 2.001, 4.406], [0.0, 0.0, 5.714], [0.0, 4.002, 5.714], [4.002, 8.004, 5.714], [4.002, 4.002, 5.714], [6.005, 0.014, 7.053], [6.0, 4.037, 7.04], [2.01, 8.001, 7.013], [2.013, 4.027, 7.018], [5.888, 2.041, 8.591], [2.093, 2.008, 8.527], [2.084, 6.018, 8.587], [6.058, 6.023, 8.635], [8.028, 2.104, 9.987], [4.055, 6.009, 10.155], [0.114, 6.072, 10.162], [3.945, 2.026, 10.245], [7.761, 0.21, 11.268], [8.006, 3.882, 11.486], [3.998, 4.078, 11.571], [4.041, 7.972, 11.506], [0.167, 6.086, 12.917], [2.079, 4.27, 13.02], [2.19, 7.677, 13.044], [6.062, 3.894, 13.033], [6.008, -0.057, 13.029], [0.535, 1.402, 13.654], [4.751, 2.218, 14.201], [4.002, -0.034, 14.935], [1.868, 6.056, 14.999], [2.551, 2.842, 15.051], [7.824, 4.001, 15.195], [4.559, 5.171, 15.181], [6.991, 6.731, 15.301], [6.521, 1.543, 15.844], [1.859, 0.68, 15.98], [2.866, 6.832, 17.634], [3.049, 4.089, 17.463], [5.85, 3.754, 17.489], [3.932, 1.437, 17.541], [5.56, 6.836, 17.597], [0.319, 5.282, 17.621], [0.676, 2.518, 17.466], [0.189, -0.116, 17.591], [4.37, 5.41, 19.902], [4.38, -0.009, 20.001], [4.388, 2.802, 19.927], [1.751, 3.971, 19.876], [1.665, 6.646, 20.022], [1.763, 1.295, 19.75], [7.062, 4.018, 19.906], [6.981, 6.697, 19.925], [6.967, 1.373, 19.68], [0.357, 5.43, 22.405], [0.369, 0.087, 22.212], [0.396, 2.71, 22.251], [5.719, 4.082, 22.234], [5.748, 6.755, 22.327], [5.765, 1.41, 22.155], [2.981, 4.084, 22.302], [3.025, 6.748, 22.349], [3.036, 1.415, 22.164]]}}, {"contact_face": "(0001)", "contact_strains_percent": [3.0, -0.9], "area_angstrom2": 96.1, "formula": "Au49Ga31In30Nb26P60", "electron_barrier_eV": 0.78, "hole_barrier_eV": 0.95, "interface_energy_J_per_m2": 0.92, "rough_electron_barriers_at_the_semiconductors_upper_and_lower_faces_from_the_field_in_its_middle_eV": [1.1, 0.46], "k_mesh": [4, 2, 1], "largest_force_eV_per_angstrom": 0.071, "relaxation_settled": true, "thickest_mixed_layer_angstrom": 0.3, "contact_atoms": 75, "contact_atoms_over_3.6_angstrom_from_the_semiconductors": 44, "structure_from_the_learned_potential": {"lattice_angstrom": [[-8.004, 0.0, 0.0], [-4.002, -12.006, 0.0], [-4.086, -0.743, 42.674]], "species": ["Nb", "Nb", "Nb", "Nb", "Nb", "Au", "Au", "Au", "Au", "Au", "Au", "Au", "Au", "Au", "Au", "Nb", "Nb", "Nb", "Nb", "Nb", "P", "P", "P", "P", "P", "P", "Nb", "Ga", "Ga", "Ga", "Ga", "Ga", "Ga", "P", "P", "P", "P", "P", "P", "In", "In", "In", "In", "In", "In", "P", "P", "P", "P", "P", "P", "Ga", "Ga", "Ga", "Ga", "Ga", "Ga", "P", "P", "P", "P", "P", "P", "In", "In", "In", "In", "In", "In", "P", "P", "P", "P", "P", "P", "Ga", "Ga", "Ga", "Ga", "Ga", "Ga", "P", "P", "P", "P", "P", "P", "In", "In", "In", "In", "In", "In", "P", "P", "P", "P", "P", "P", "Ga", "Ga", "Ga", "Ga", "Ga", "Ga", "P", "P", "P", "P", "P", "P", "In", "In", "In", "In", "In", "In", "P", "P", "P", "P", "P", "P", "Ga", "Ga", "Ga", "Ga", "Ga", "Ga", "P", "P", "P", "P", "P", "P", "In", "In", "In", "In", "In", "In", "Au", "Au", "Au", "Au", "Au", "Au", "Au", "Au", "Au", "Ga", "Nb", "Nb", "Nb", "Nb", "Nb", "Au", "Au", "Au", "Au", "Au", "Au", "Au", "Au", "Au", "Au", "Nb", "Nb", "Nb", "Nb", "Nb", "Au", "Au", "Au", "Au", "Au", "Au", "Au", "Au", "Au", "Au", "Nb", "Nb", "Nb", "Nb", "Nb", "Au", "Au", "Au", "Au", "Au", "Au", "Au", "Au", "Au", "Au"], "cartesian_positions_angstrom": [[-6.002, -10.384, -16.901], [-6.001, -5.582, -16.886], [-2.003, -3.18, -16.795], [-6.002, -0.779, -16.79], [-10.003, -7.984, -16.683], [-4.635, -7.987, -15.378], [-7.356, -7.99, -15.383], [-0.658, -0.756, -15.373], [-3.335, -0.755, -15.38], [-4.663, -3.212, -15.368], [-7.338, -3.215, -15.358], [-8.676, -5.556, -15.287], [-11.323, -10.424, -15.283], [-3.32, -5.55, -15.282], [-8.677, -10.424, -15.286], [-6.001, -10.351, -14.263], [-6.002, -5.626, -14.255], [-2.003, -3.04, -14.207], [-6.0, -0.916, -14.201], [-9.998, -7.982, -14.044], [-7.998, -1.997, -12.911], [-4.003, -1.995, -12.908], [-3.945, -9.86, -12.816], [-8.059, -9.851, -12.815], [-3.941, -6.133, -12.818], [-8.061, -6.143, -12.813], [-6.002, -7.995, -12.723], [-3.998, -11.962, -11.523], [-7.996, -11.955, -11.53], [-4.0, -4.033, -11.522], [-7.995, -4.038, -11.525], [-8.187, -7.994, -11.26], [-3.809, -7.994, -11.275], [-5.999, -11.97, -10.21], [-5.998, -4.03, -10.205], [-1.995, -3.966, -10.192], [-5.996, -0.025, -10.194], [-6.002, -8.002, -10.054], [-10.006, -7.998, -9.878], [-2.002, -1.964, -8.624], [-6.004, -2.026, -8.623], [-6.004, -10.044, -8.576], [-6.004, -5.957, -8.576], [-2.003, -5.853, -8.508], [-10.006, -10.142, -8.509], [-7.99, -10.017, -7.013], [-7.99, -5.991, -7.013], [-4.019, -10.017, -7.013], [-4.02, -5.992, -7.013], [-4.003, -2.001, -7.056], [-8.006, -2.0, -7.056], [-8.004, -8.004, -5.714], [-8.004, -4.002, -5.714], [-4.002, -8.004, -5.714], [-4.002, -4.002, -5.714], [-8.004, -12.006, -5.714], [0.0, 0.0, -5.714], [-10.005, -8.004, -4.406], [-2.001, -4.002, -4.406], [-6.003, -8.004, -4.406], [-6.003, -4.002, -4.406], [-10.005, -12.006, -4.406], [-6.003, -12.006, -4.406], [-10.005, -10.005, -2.857], [-2.001, -6.003, -2.857], [-6.003, -10.005, -2.857], [-6.003, -6.003, -2.857], [-6.003, -2.001, -2.857], [-2.001, -2.001, -2.857], [-8.004, -10.005, -1.308], [-8.004, -6.003, -1.308], [-4.002, -10.005, -1.308], [-4.002, -6.003, -1.308], [-4.002, -2.001, -1.308], [-8.004, -2.001, -1.308], [-8.004, -8.004, 0.0], [-8.004, -4.002, 0.0], [-4.002, -8.004, 0.0], [-4.002, -4.002, 0.0], [-8.004, -12.006, 0.0], [0.0, 0.0, 0.0], [-10.005, -8.004, 1.308], [-2.001, -4.002, 1.308], [-6.003, -8.004, 1.308], [-6.003, -4.002, 1.308], [-10.005, -12.006, 1.308], [-6.003, -12.006, 1.308], [-10.005, -10.005, 2.857], [-2.001, -6.003, 2.857], [-6.003, -10.005, 2.857], [-6.003, -6.003, 2.857], [-6.003, -2.001, 2.857], [-2.001, -2.001, 2.857], [-8.004, -10.005, 4.406], [-8.004, -6.003, 4.406], [-4.002, -10.005, 4.406], [-4.002, -6.003, 4.406], [-4.002, -2.001, 4.406], [-8.004, -2.001, 4.406], [-8.004, -8.004, 5.714], [-8.004, -4.002, 5.714], [-4.002, -8.004, 5.714], [-4.002, -4.002, 5.714], [-8.004, -12.006, 5.714], [0.0, 0.0, 5.714], [-10.005, -8.031, 7.01], [-2.0, -4.005, 7.01], [-6.002, -7.983, 7.022], [-6.002, -4.008, 7.036], [-10.004, -12.039, 7.022], [-6.003, -11.989, 7.011], [-10.006, -6.021, 8.534], [-2.0, -1.989, 8.538], [-10.016, -10.038, 8.559], [-6.014, -9.982, 8.563], [-5.999, -2.018, 8.612], [-6.001, -5.998, 8.612], [-8.019, -10.009, 10.108], [-4.013, -10.018, 10.108], [-8.044, -6.02, 10.124], [-8.04, -2.005, 10.127], [-3.96, -6.017, 10.129], [-3.96, -2.004, 10.133], [-3.938, -8.031, 11.425], [-8.112, -4.015, 11.423], [-7.944, -11.994, 11.427], [-3.857, -4.012, 11.435], [-4.072, -12.004, 11.432], [-8.097, -8.025, 11.433], [-5.984, -4.022, 12.544], [-6.017, -8.014, 12.625], [-6.004, -0.016, 12.646], [-6.011, -11.934, 12.84], [-10.028, -8.106, 12.855], [-1.975, -4.022, 12.929], [-6.041, -5.971, 14.059], [-6.043, -2.08, 14.063], [-5.963, -9.776, 14.404], [-9.996, -10.266, 14.453], [-2.04, -1.863, 14.567], [-2.091, -6.168, 14.599], [-3.622, -8.823, 16.174], [-3.24, -3.902, 16.236], [-7.536, -11.072, 16.214], [-4.678, -11.357, 16.236], [-8.77, -8.604, 16.258], [-7.558, -1.818, 16.241], [-7.498, -6.203, 16.277], [-4.649, -6.278, 16.311], [-4.708, -1.562, 16.314], [-8.703, -4.018, 16.445], [-2.106, -6.385, 17.665], [-2.127, -1.473, 17.658], [-10.107, -11.188, 17.62], [-6.13, -8.691, 17.643], [-6.018, -3.948, 17.678], [-3.449, -8.743, 18.947], [-7.448, -11.136, 18.978], [-7.45, -1.52, 18.968], [-4.758, -11.123, 19.0], [-8.733, -3.94, 18.994], [-7.44, -6.356, 19.013], [-3.426, -3.934, 19.015], [-8.761, -8.752, 19.014], [-4.736, -6.338, 19.034], [-4.744, -1.535, 19.029], [-6.072, -3.93, 20.343], [-2.091, -1.52, 20.382], [-10.104, -11.126, 20.288], [-6.097, -8.739, 20.34], [-2.089, -6.336, 20.388], [-4.736, -1.53, 21.762], [-4.74, -11.133, 21.782], [-8.739, -8.733, 21.771], [-4.736, -6.332, 21.792], [-8.729, -3.929, 21.747], [-7.438, -1.524, 21.722], [-7.445, -11.134, 21.765], [-3.44, -8.737, 21.732], [-7.436, -6.332, 21.776], [-3.43, -3.931, 21.766], [-6.084, -3.922, 23.152], [-2.083, -1.52, 23.132], [-10.091, -11.122, 23.132], [-6.087, -8.73, 23.121], [-2.083, -6.329, 23.147], [-4.732, -1.527, 24.498], [-4.74, -11.125, 24.555], [-8.726, -8.73, 24.52], [-4.74, -6.336, 24.557], [-8.736, -3.924, 24.498], [-7.439, -1.527, 24.478], [-7.432, -11.126, 24.547], [-3.44, -8.731, 24.502], [-7.432, -6.332, 24.551], [-3.437, -3.925, 24.51]]}, "structure_relaxed_in_r2scan": {"lattice_angstrom": [[-8.004, 0.0, 0.0], [-4.002, -12.006, 0.0], [-4.09, -0.75, 42.701]], "species": ["Nb", "Nb", "Nb", "Nb", "Nb", "Au", "Au", "Au", "Au", "Au", "Au", "Au", "Au", "Au", "Au", "Nb", "Nb", "Nb", "Nb", "Nb", "P", "P", "P", "P", "P", "P", "Nb", "Ga", "Ga", "Ga", "Ga", "Ga", "Ga", "P", "P", "P", "P", "P", "P", "In", "In", "In", "In", "In", "In", "P", "P", "P", "P", "P", "P", "Ga", "Ga", "Ga", "Ga", "Ga", "Ga", "P", "P", "P", "P", "P", "P", "In", "In", "In", "In", "In", "In", "P", "P", "P", "P", "P", "P", "Ga", "Ga", "Ga", "Ga", "Ga", "Ga", "P", "P", "P", "P", "P", "P", "In", "In", "In", "In", "In", "In", "P", "P", "P", "P", "P", "P", "Ga", "Ga", "Ga", "Ga", "Ga", "Ga", "P", "P", "P", "P", "P", "P", "In", "In", "In", "In", "In", "In", "P", "P", "P", "P", "P", "P", "Ga", "Ga", "Ga", "Ga", "Ga", "Ga", "P", "P", "P", "P", "P", "P", "In", "In", "In", "In", "In", "In", "Au", "Au", "Au", "Au", "Au", "Au", "Au", "Au", "Au", "Ga", "Nb", "Nb", "Nb", "Nb", "Nb", "Au", "Au", "Au", "Au", "Au", "Au", "Au", "Au", "Au", "Au", "Nb", "Nb", "Nb", "Nb", "Nb", "Au", "Au", "Au", "Au", "Au", "Au", "Au", "Au", "Au", "Au", "Nb", "Nb", "Nb", "Nb", "Nb", "Au", "Au", "Au", "Au", "Au", "Au", "Au", "Au", "Au", "Au"], "cartesian_positions_angstrom": [[-6.002, -10.396, -16.996], [-6.003, -5.576, -16.981], [-2.006, -3.178, -16.869], [-5.999, -0.783, -16.863], [-10.002, -7.98, -16.699], [-4.637, -7.979, -15.4], [-7.363, -7.978, -15.407], [-0.66, -0.748, -15.398], [-3.342, -0.75, -15.422], [-4.667, -3.2, -15.405], [-7.346, -3.2, -15.364], [-8.672, -5.549, -15.316], [-11.336, -10.404, -15.31], [-3.336, -5.547, -15.307], [-8.668, -10.402, -15.302], [-5.999, -10.279, -14.342], [-6.005, -5.691, -14.327], [-2.014, -3.0, -14.297], [-5.993, -0.926, -14.289], [-10.002, -7.972, -14.113], [-7.998, -2.007, -12.941], [-4.009, -2.0, -12.923], [-3.958, -9.905, -12.839], [-8.041, -9.907, -12.838], [-3.955, -6.087, -12.838], [-8.055, -6.094, -12.838], [-6.002, -7.991, -12.753], [-4.005, -11.989, -11.528], [-7.998, -11.99, -11.522], [-4.007, -4.009, -11.518], [-7.996, -4.014, -11.522], [-8.197, -7.996, -11.313], [-3.807, -8.002, -11.314], [-6.0, -11.998, -10.197], [-6.003, -4.01, -10.19], [-1.998, -3.976, -10.178], [-6.003, -0.02, -10.179], [-6.001, -8.001, -10.106], [-10.004, -8.002, -9.912], [-2.0, -1.983, -8.607], [-6.003, -2.015, -8.608], [-6.002, -10.041, -8.597], [-6.002, -5.965, -8.592], [-2.0, -5.871, -8.514], [-10.005, -10.133, -8.513], [-7.985, -10.012, -7.02], [-7.986, -5.996, -7.018], [-4.021, -10.012, -7.02], [-4.019, -5.996, -7.019], [-4.002, -2.0, -7.045], [-8.004, -2.0, -7.044], [-8.004, -8.004, -5.714], [-8.004, -4.002, -5.714], [-4.002, -8.004, -5.714], [-4.002, -4.002, -5.714], [-8.004, -12.006, -5.714], [0.0, 0.0, -5.714], [-10.005, -8.004, -4.406], [-2.001, -4.002, -4.406], [-6.003, -8.004, -4.406], [-6.003, -4.002, -4.406], [-10.005, -12.006, -4.406], [-6.003, -12.006, -4.406], [-10.005, -10.005, -2.857], [-2.001, -6.003, -2.857], [-6.003, -10.005, -2.857], [-6.003, -6.003, -2.857], [-6.003, -2.001, -2.857], [-2.001, -2.001, -2.857], [-8.004, -10.005, -1.308], [-8.004, -6.003, -1.308], [-4.002, -10.005, -1.308], [-4.002, -6.003, -1.308], [-4.002, -2.001, -1.308], [-8.004, -2.001, -1.308], [-8.004, -8.004, 0.0], [-8.004, -4.002, 0.0], [-4.002, -8.004, 0.0], [-4.002, -4.002, 0.0], [-8.004, -12.006, 0.0], [0.0, 0.0, 0.0], [-10.005, -8.004, 1.308], [-2.001, -4.002, 1.308], [-6.003, -8.004, 1.308], [-6.003, -4.002, 1.308], [-10.005, -12.006, 1.308], [-6.003, -12.006, 1.308], [-10.005, -10.005, 2.857], [-2.001, -6.003, 2.857], [-6.003, -10.005, 2.857], [-6.003, -6.003, 2.857], [-6.003, -2.001, 2.857], [-2.001, -2.001, 2.857], [-8.004, -10.005, 4.406], [-8.004, -6.003, 4.406], [-4.002, -10.005, 4.406], [-4.002, -6.003, 4.406], [-4.002, -2.001, 4.406], [-8.004, -2.001, 4.406], [-8.004, -8.004, 5.714], [-8.004, -4.002, 5.714], [-4.002, -8.004, 5.714], [-4.002, -4.002, 5.714], [-8.004, -12.006, 5.714], [0.0, 0.0, 5.714], [-10.007, -8.024, 7.008], [-2.002, -4.0, 7.012], [-6.004, -7.976, 7.02], [-6.003, -4.002, 7.036], [-10.006, -12.035, 7.02], [-6.005, -11.987, 7.009], [-10.007, -6.018, 8.543], [-2.002, -1.984, 8.547], [-10.018, -10.034, 8.56], [-6.015, -9.978, 8.561], [-6.0, -2.013, 8.619], [-6.002, -5.993, 8.618], [-8.019, -9.999, 10.097], [-4.015, -10.015, 10.098], [-8.044, -6.012, 10.125], [-8.04, -1.993, 10.128], [-3.964, -6.015, 10.128], [-3.963, -1.991, 10.132], [-3.944, -8.034, 11.425], [-8.121, -4.004, 11.427], [-7.948, -11.977, 11.429], [-3.862, -4.004, 11.434], [-4.08, -11.993, 11.439], [-8.096, -8.02, 11.433], [-5.991, -4.005, 12.521], [-6.02, -8.02, 12.616], [-6.011, 0.016, 12.633], [-6.021, -11.915, 12.844], [-10.029, -8.099, 12.846], [-1.984, -4.007, 12.925], [-5.995, -5.957, 14.044], [-6.008, -2.06, 14.05], [-5.962, -9.746, 14.442], [-9.993, -10.256, 14.462], [-2.088, -1.853, 14.572], [-2.12, -6.152, 14.581], [-3.655, -8.867, 16.189], [-3.163, -3.917, 16.33], [-7.573, -11.054, 16.232], [-4.709, -11.396, 16.249], [-8.803, -8.586, 16.293], [-7.513, -1.818, 16.242], [-7.45, -6.221, 16.271], [-4.606, -6.273, 16.288], [-4.655, -1.599, 16.294], [-8.625, -4.029, 16.465], [-2.091, -6.352, 17.694], [-2.113, -1.494, 17.699], [-10.095, -11.178, 17.727], [-6.121, -8.681, 17.76], [-6.015, -3.942, 17.738], [-3.448, -8.734, 18.972], [-7.44, -11.144, 19.01], [-7.457, -1.527, 18.972], [-4.749, -11.122, 19.015], [-8.723, -3.948, 19.036], [-7.437, -6.357, 19.02], [-3.421, -3.929, 19.086], [-8.754, -8.757, 19.044], [-4.736, -6.328, 19.017], [-4.753, -1.535, 19.016], [-6.067, -3.938, 20.416], [-2.103, -1.522, 20.419], [-10.097, -11.136, 20.358], [-6.094, -8.73, 20.422], [-2.092, -6.346, 20.408], [-4.743, -1.53, 21.754], [-4.737, -11.134, 21.792], [-8.738, -8.737, 21.794], [-4.738, -6.334, 21.778], [-8.735, -3.933, 21.764], [-7.445, -1.527, 21.72], [-7.443, -11.138, 21.789], [-3.439, -8.735, 21.758], [-7.441, -6.334, 21.782], [-3.434, -3.933, 21.811], [-6.085, -3.933, 23.132], [-2.087, -1.521, 23.098], [-10.089, -11.134, 23.101], [-6.086, -8.738, 23.109], [-2.086, -6.33, 23.108], [-4.734, -1.53, 24.504], [-4.742, -11.136, 24.572], [-8.729, -8.732, 24.539], [-4.744, -6.339, 24.554], [-8.742, -3.925, 24.501], [-7.442, -1.534, 24.477], [-7.434, -11.134, 24.564], [-3.446, -8.737, 24.524], [-7.437, -6.332, 24.562], [-3.446, -3.93, 24.547]]}}, {"contact_face": "(11-20)", "contact_strains_percent": [5.1, 3.2], "area_angstrom2": 48.0, "formula": "Au24Ga15In12Nb12P30", "electron_barrier_eV": 0.77, "hole_barrier_eV": 0.97, "interface_energy_J_per_m2": 0.75, "k_mesh": [6, 4, 1], "largest_force_eV_per_angstrom": 0.112, "relaxation_settled": true, "thickest_mixed_layer_angstrom": 0.0, "contact_atoms": 36, "contact_atoms_over_3.6_angstrom_from_the_semiconductors": 24, "structure_from_the_learned_potential": {"lattice_angstrom": [[4.002, 4.002, 0.0], [-8.004, 4.002, 0.0], [-5.006, 0.965, 40.31]], "species": ["Au", "Au", "Nb", "Nb", "Au", "Au", "Au", "Au", "Nb", "Nb", "Au", "Au", "P", "P", "P", "Ga", "Ga", "Ga", "P", "P", "P", "In", "In", "In", "P", "P", "P", "Ga", "Ga", "Ga", "P", "P", "P", "In", "In", "In", "P", "P", "P", "Ga", "Ga", "Ga", "P", "P", "P", "In", "In", "In", "P", "P", "P", "Ga", "Ga", "Ga", "P", "P", "P", "In", "In", "In", "P", "P", "P", "Ga", "Ga", "Ga", "P", "P", "P", "Au", "Au", "Nb", "Nb", "Au", "Au", "Au", "Au", "Nb", "Nb", "Au", "Au", "Nb", "Nb", "Au", "Au", "Au", "Au", "Nb", "Nb", "Au", "Au", "Au", "Au"], "cartesian_positions_angstrom": [[0.036, 1.95, -16.854], [-4.042, 6.083, -16.855], [-1.031, 4.981, -16.798], [-2.981, 3.051, -16.797], [-6.006, 4.032, -16.757], [1.999, 4.005, -16.752], [-1.002, 3.073, -14.613], [-3.006, 4.958, -14.614], [-6.006, 6.016, -14.605], [-4.006, 8.017, -14.537], [-5.164, 3.053, -14.435], [1.169, 4.967, -14.416], [-4.294, 6.078, -12.806], [0.285, 1.942, -12.806], [-0.017, 6.006, -12.638], [-3.999, 8.012, -11.419], [-0.056, 3.988, -11.413], [-3.94, 4.027, -11.422], [1.992, 4.014, -10.146], [-5.987, 4.002, -10.149], [-2.0, 4.008, -10.072], [-6.004, 6.008, -8.593], [-1.992, 6.032, -8.556], [-2.015, 1.988, -8.554], [-4.005, 2.001, -7.007], [-4.009, 6.004, -7.029], [0.004, 2.0, -7.029], [-4.002, 4.002, -5.714], [0.0, 0.0, -5.714], [0.0, 4.002, -5.714], [-6.003, 4.002, -4.406], [2.001, 4.002, -4.406], [-2.001, 4.002, -4.406], [-2.001, 6.003, -2.857], [2.001, 2.001, -2.857], [-2.001, 2.001, -2.857], [-4.002, 2.001, -1.308], [-4.002, 6.003, -1.308], [0.0, 2.001, -1.308], [-4.002, 4.002, 0.0], [0.0, 0.0, 0.0], [0.0, 4.002, 0.0], [-6.003, 4.002, 1.308], [2.001, 4.002, 1.308], [-2.001, 4.002, 1.308], [-2.001, 6.003, 2.857], [2.001, 2.001, 2.857], [-2.001, 2.001, 2.857], [-4.002, 2.001, 4.406], [-4.002, 6.003, 4.406], [0.0, 2.001, 4.406], [-4.002, 4.002, 5.714], [0.0, 0.0, 5.714], [0.0, 4.002, 5.714], [-6.004, 4.003, 7.028], [2.003, 3.99, 7.028], [-2.001, 3.996, 7.007], [-2.025, 5.988, 8.552], [-1.981, 2.007, 8.552], [-6.004, 5.998, 8.593], [-0.002, 5.99, 10.068], [-3.997, 5.98, 10.148], [-0.008, 1.999, 10.147], [0.014, 4.048, 11.413], [-4.022, 3.929, 11.413], [-4.003, 7.992, 11.422], [-2.002, 3.985, 12.636], [2.062, 3.702, 12.807], [-6.067, 4.276, 12.808], [-0.953, 2.827, 14.423], [-3.039, 5.149, 14.427], [3.996, 3.992, 14.53], [-6.003, 5.988, 14.603], [-4.946, 2.989, 14.61], [0.945, 4.994, 14.612], [-4.014, 5.985, 16.754], [0.016, 1.991, 16.753], [-0.971, 5.012, 16.792], [-3.042, 2.96, 16.795], [-6.071, 4.025, 16.851], [2.07, 3.952, 16.85], [-4.012, 7.982, 19.029], [-6.006, 5.99, 19.021], [-2.97, 4.957, 19.03], [-4.96, 2.946, 19.046], [-1.039, 3.016, 19.023], [0.96, 5.019, 19.053], [-3.008, 2.987, 21.282], [-1.014, 4.98, 21.275], [2.034, 3.95, 21.287], [0.037, 1.946, 21.254], [-4.037, 6.013, 21.282], [-6.048, 4.022, 21.26]]}, "structure_relaxed_in_r2scan": {"lattice_angstrom": [[4.002, 4.002, 0.0], [-8.004, 4.002, 0.0], [-5.001, 0.973, 40.334]], "species": ["Au", "Au", "Nb", "Nb", "Au", "Au", "Au", "Au", "Nb", "Nb", "Au", "Au", "P", "P", "P", "Ga", "Ga", "Ga", "P", "P", "P", "In", "In", "In", "P", "P", "P", "Ga", "Ga", "Ga", "P", "P", "P", "In", "In", "In", "P", "P", "P", "Ga", "Ga", "Ga", "P", "P", "P", "In", "In", "In", "P", "P", "P", "Ga", "Ga", "Ga", "P", "P", "P", "In", "In", "In", "P", "P", "P", "Ga", "Ga", "Ga", "P", "P", "P", "Au", "Au", "Nb", "Nb", "Au", "Au", "Au", "Au", "Nb", "Nb", "Au", "Au", "Nb", "Nb", "Au", "Au", "Au", "Au", "Nb", "Nb", "Au", "Au", "Au", "Au"], "cartesian_positions_angstrom": [[0.035, 1.952, -16.862], [-4.042, 6.073, -16.86], [-1.052, 4.96, -16.788], [-2.962, 3.062, -16.787], [-6.018, 4.032, -16.774], [2.008, 3.994, -16.774], [-0.998, 3.054, -14.604], [-3.012, 4.967, -14.604], [-6.007, 6.012, -14.588], [-4.006, 8.012, -14.539], [-5.155, 3.031, -14.455], [1.148, 4.989, -14.452], [-4.3, 6.041, -12.786], [0.288, 1.974, -12.787], [-0.008, 6.007, -12.63], [-4.003, 8.008, -11.441], [-0.062, 3.987, -11.417], [-3.944, 4.025, -11.42], [1.988, 4.017, -10.152], [-5.994, 3.996, -10.153], [-2.003, 4.006, -10.067], [-6.004, 6.007, -8.604], [-1.992, 6.03, -8.557], [-2.014, 1.982, -8.556], [-4.004, 2.002, -7.003], [-4.012, 6.005, -7.028], [0.007, 2.001, -7.028], [-4.002, 4.002, -5.714], [0.0, 0.0, -5.714], [0.0, 4.002, -5.714], [-6.003, 4.002, -4.406], [2.001, 4.002, -4.406], [-2.001, 4.002, -4.406], [-2.001, 6.003, -2.857], [2.001, 2.001, -2.857], [-2.001, 2.001, -2.857], [-4.002, 2.001, -1.308], [-4.002, 6.003, -1.308], [0.0, 2.001, -1.308], [-4.002, 4.002, 0.0], [0.0, 0.0, 0.0], [0.0, 4.002, 0.0], [-6.003, 4.002, 1.308], [2.001, 4.002, 1.308], [-2.001, 4.002, 1.308], [-2.001, 6.003, 2.857], [2.001, 2.001, 2.857], [-2.001, 2.001, 2.857], [-4.002, 2.001, 4.406], [-4.002, 6.003, 4.406], [0.0, 2.001, 4.406], [-4.002, 4.002, 5.714], [0.0, 0.0, 5.714], [0.0, 4.002, 5.714], [-6.004, 4.007, 7.027], [2.002, 3.989, 7.027], [-2.001, 3.998, 7.002], [-2.026, 5.988, 8.553], [-1.978, 2.006, 8.554], [-6.004, 5.999, 8.602], [-0.001, 5.994, 10.061], [-3.993, 5.985, 10.149], [-0.012, 2.003, 10.15], [0.021, 4.054, 11.413], [-4.025, 3.933, 11.411], [-4.004, 7.994, 11.436], [-2.002, 3.992, 12.619], [2.033, 3.702, 12.779], [-6.037, 4.278, 12.779], [-0.982, 2.861, 14.459], [-3.023, 5.12, 14.458], [4.002, 3.99, 14.524], [-6.006, 5.99, 14.57], [-4.969, 2.99, 14.595], [0.965, 4.991, 14.593], [-4.034, 5.985, 16.766], [0.028, 1.992, 16.767], [-0.96, 5.025, 16.779], [-3.051, 2.947, 16.781], [-6.081, 4.015, 16.853], [2.074, 3.964, 16.848], [-4.015, 7.976, 19.048], [-5.993, 5.999, 19.039], [-2.974, 4.963, 19.031], [-4.96, 2.945, 19.049], [-1.046, 3.019, 19.024], [0.961, 5.016, 19.056], [-2.994, 2.997, 21.278], [-1.012, 4.979, 21.275], [2.04, 3.958, 21.302], [0.039, 1.957, 21.264], [-4.043, 6.008, 21.298], [-6.054, 4.019, 21.269]]}}], "notes_on_the_results": {"notes": ["in cells 1, 2 and 4 the two interfaces together are rich in the semiconductor's anions, as the search could choose among a face's endings and add atoms; a real contact with fewer to draw on could have another barrier", "the chemical potentials given are in the middle of the range that the two crystals allow; the search could add or remove atoms at those, as if from a reservoir, and the interface energy includes what that gained; had the two crystals been their only source, with pure elements left over, the same cells would give about 1.2 J/m², or less if those elements reacted in turn", "in 2 of its 4 cells the two crystals have mixed, so the interface isn't abrupt: the barrier there is that of the mixed layer found, and not of the contact's own crystal and face, and the interface energy includes the heat of that reaction, as far as this thin cell and short search let it go"]}, "run_times": ["structure search with the learned potential PET-MAD, 5 runs (93 to 196 atoms): 421 to 917 s each on 16 vCPUs (AMD EPYC).", "r²SCAN relaxation in our DFT code, 4 runs (93 to 196 atoms): 101 to 430 s each on 16 vCPUs (AMD EPYC).", "r²SCAN single point in our DFT code (163 atoms): 1,147 s on 16 vCPUs (AMD EPYC).", "r²SCAN single point in our DFT code, 2 runs (93 to 130 atoms): 122 to 341 s each on 16 vCPUs (AMD EPYC, Intel Xeon).", "r²SCAN single point in our DFT code (196 atoms): 155 s on 60 vCPUs (AMD EPYC)."]}